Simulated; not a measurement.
{"formula": "La3MgAg2", "space_group": "P4/mmm", "property": "electric field gradients and quadrupole couplings", "method": {"name": "r²SCAN", "program": "dft", "known_error": "In our tests on 74 crystals, none a known magnet or with a U, 83 quadrupole couplings lay typically 10% from the measured ones, but small ones can be far off, and in four salts with nearly degenerate d orbitals Fe's Mössbauer splittings were mostly 1.6 to 3 times too large."}, "notes": ["The gradients are for atoms at rest. Vzz is the tensor's principal value of largest size. A coupling is the size of eQVzz/h, for the isotope's tabulated quadrupole moment Q (Stone, IAEA, INDC(NDS)-0833, 2021). A site's number counts its element's sites in the structure's order.", "The gradients are those of the magnetic state, whose order, uneven filling of the orbitals or slight distortion can give a site a gradient or an asymmetry that the structure's symmetry forbids. Where it makes a site's atoms differ, the largest is given. An NQR line leaves out the hyperfine field of that order, which would split it."], "caution": "Some of these results are doubtful; see the notes after them.", "structure": {"cell": {"a": 3.873, "c": 11.596}, "sites": [["La", "1a", 0, 0, 0], ["La", "2g", 0, 0, 0.3216], ["Mg", "1d", 0.5, 0.5, 0.5], ["Ag", "2h", 0.5, 0.5, 0.166]], "relaxed_in": "r²SCAN", "starting_structure": "a calculated one from the Alexandria database"}, "values": {"sites": {"La1": {"Vzz_1e21_V_per_m2": 1.07, "asymmetry": 0.0, "Vzz_axis": "along c (towards a neighbouring La)", "isotope": "139La", "quadrupole_coupling_size_MHz": 5.34, "highest_NQR_line_MHz": 1.14}, "La2": {"Vzz_1e21_V_per_m2": 1.18, "asymmetry": 0.0, "Vzz_axis": "along c", "isotope": "139La", "quadrupole_coupling_size_MHz": 5.89, "highest_NQR_line_MHz": 1.26}, "Mg": {"Vzz_1e21_V_per_m2": 0.34, "asymmetry": 0.0, "isotope": "25Mg", "quadrupole_coupling_size_MHz": 1.65, "highest_NQR_line_MHz": 0.495}, "Ag": {"Vzz_1e21_V_per_m2": -1.46, "asymmetry": 0.0}}}, "ground_state": {"method": "r²SCAN", "program": "dft", "energy_above_hull_meV_per_atom": 17, "magnetic_order": "ferromagnetic", "kind_of_order_is_decided_in_this_method": false}, "notes_on_the_results": {"notes": ["At Mg and Ag, a coarser mesh of k-points may change the gradient by up to a quarter, or by 0.04 × 10²¹ V/m² where it is small.", "The remaining notes are on the crystal's structure and ground state.", "The magnetic order is undecided, since the lowest states are too close to rank with confidence. DFT often gives a metal weak moments that the real one lacks, so this one's may not be real."]}, "run_times": {"this_property": ["r²SCAN single point with electric field gradients, 2 runs (6 atoms, spin-polarised): 33 s (1,152 k-points) and 57 s (2,250 k-points) on 16 vCPUs (AMD EPYC)."]}}